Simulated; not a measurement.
{"formula": "Zr5InGa2", "space_group": "I4/mcm", "property": "orbital make-up of the electronic states", "method": {"name": "r²SCAN, with Löwdin's projections of the states", "program": "our DFT code", "known_error": "In our tests on 61 crystals, our DFT code and VASP agreed within 0.05 eV on a centre and 1 point on a share nine times in ten, but another choice of orbitals often changes a share by 10 to 60% of itself, and typically moves a centre by 0.1 eV, or by 0.3 for an early metal's d and 0.7 for a metal's p."}, "notes": ["Our DFT code projects the states on free atoms' orbitals, made orthogonal by Löwdin's method, and our own script averages over energy, so counts and shares are approximate.", "A shell's centre is the mean energy of the middle 80% of its filled states, over all its element's atoms, and its marks are the means around their 10% and 90% points. Its count includes its share of the bonds, so a formally empty shell has one too.", "Energies are from the Fermi level, and states are counted down to −17 eV. A shell may have gaps between its marks, so its centre is a mean and needn't be a level. Weight in a distant band can pull a mark far out, and the centre too.", "Densities of states are of both spins, and are converged to about 5%, except beside narrow peaks and in dips. Those at the Fermi level are averaged over about 0.1 eV, so beside a steep edge they take in its tail.", "The rest of the states lies in shells that aren't named, such as most elements' outer s, or in no orbital, as between the atoms. Most metals' empty p shells aren't projected on, so their neighbours' counts and shares take in part of that weight.", "These states are calculated without spin–orbit coupling, which would split In 5p.", "The remaining notes are on the crystal's structure and ground state.", "r²SCAN can give a metal moments that are too large, or that the real one lacks, and can choose the wrong order."], "values": {"filled_shells": {"Zr 4d": {"electrons_per_atom": 3.0, "centre_eV": -1.37, "lower_mark_eV": -4.4, "upper_mark_eV": -0.3}, "In 5s": {"electrons_per_atom": 1.1, "centre_eV": -6.0, "lower_mark_eV": -6.5, "upper_mark_eV": -3.9}, "In 5p": {"electrons_per_atom": 2.6, "centre_eV": -1.83, "lower_mark_eV": -3.6, "upper_mark_eV": -0.6}, "Ga 4s": {"electrons_per_atom": 1.1, "centre_eV": -6.46, "lower_mark_eV": -7.9, "upper_mark_eV": -3.6}, "Ga 4p": {"electrons_per_atom": 2.4, "centre_eV": -2.01, "lower_mark_eV": -4.8, "upper_mark_eV": -0.6}}, "states_at_the_fermi_level_per_eV_per_atom": 0.66, "mean_states_per_eV_per_atom_in_ranges_from_the_fermi_level": {"−1.5 to 0 eV": 1.12, "−0.3 to 0 eV": 0.77, "0 to 0.3 eV": 0.66, "0 to 1.5 eV": 0.63}, "shares_at_the_fermi_level_percent": {"Zr 4d": 82, "Ga 4p": 9, "In 5p": 3, "Ga 4s": 1, "the rest": 6}, "states_at_the_fermi_level_per_eV_per_atom_of_its_element": {"Zr 4d": 0.86, "In 5s": 0.01, "In 5p": 0.14, "Ga 4s": 0.019, "Ga 4p": 0.24}}, "structure": {"cell": {"a": 7.327, "c": 12.704}, "sites": [["Zr", "4c", 0, 0, 0], ["Zr", "16l", 0.1649, 0.6649, 0.1474], ["In", "4a", 0, 0, 0.25], ["Ga", "8h", 0.369, 0.869, 0]], "relaxed_in": "r²SCAN", "starting_structure": "a calculated one from the Alexandria database"}, "ground_state": {"method": "r²SCAN", "program": "our DFT code", "energy_above_hull_meV_per_atom": 26, "magnetic_order": "ferromagnetic"}, "notes_on_the_results": {"notes": ["Within 1.5 eV of the Fermi level the density of states, per eV and atom and averaged over about 0.1 eV, is highest (1.55) at −0.75 eV. It stays above half of that from −1.58 to −0.12 eV, which reaches beyond those 1.5 eV. Within 1.5 eV of the Fermi level it is lowest (0.39) at the upper end of that range."]}, "run_times": {"this_property": ["Our DFT code, r²SCAN single point with density of states (16 atoms, 6×6×6 k-mesh, 11×11×11 k-mesh for the density of states, spin-polarised): 1.9 min on 16 vCPUs (Intel Xeon)."]}}